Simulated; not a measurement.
{"formula": "Ru4Zn3", "space_group": "I4/mmm", "property": "Mössbauer parameters", "of": {"nucleus": "99Ru"}, "method": {"name": "r²SCAN", "program": "dft", "known_error": "In our tests its isomer shifts missed 11 measured ones by 0.06 mm/s on average, of a range of 1.9."}, "notes": ["The parameters are for atoms at rest. Velocities are for the γ ray of 89.4 keV. The coupling is eQVzz, for the excited level's tabulated quadrupole moment Q of +231 mb (Stone, IAEA, INDC(NDS)-0833, 2021). A site's number counts its element's sites in the structure's order.", "The isomer shift is against Ru metal, from the density at the nucleus by a straight line that is fitted to the measured shifts of 11 sites. Four of those are complex ions, which we calculated in salts of our own choice. We haven't compared this nucleus's calculated couplings with measured ones."], "values": {"sites": {"Ru1": {"isomer_shift_mm_per_s": -0.14, "quadrupole_coupling_mm_per_s": -0.04, "Vzz_1e21_V_per_m2": -0.48, "asymmetry": 0, "Vzz_axis": "along c"}, "Ru2": {"isomer_shift_mm_per_s": -0.13, "quadrupole_coupling_mm_per_s": 0.01, "Vzz_1e21_V_per_m2": 0.164, "asymmetry": 0, "Vzz_axis": "along c"}}, "mean_isomer_shift_mm_per_s": -0.13}, "structure": {"cell": {"a": 2.787, "c": 24.422}, "sites": [["Ru", "4e", 0, 0, 0.1423], ["Ru", "4e", 0, 0, 0.4252], ["Zn", "2a", 0, 0, 0], ["Zn", "4e", 0, 0, 0.286]], "relaxed_in": "r²SCAN", "starting_structure": "a calculated one from the Alexandria database"}, "ground_state": {"method": "r²SCAN", "program": "dft", "energy_above_hull_meV_per_atom": 52, "magnetic_order": "none"}, "notes_on_the_results": {"notes": ["By Löwdin's projections, Ru1's d orbitals hold 7.44 electrons, and dxy + dx²−y² − (dxz + dyz)/2 − dz² is −0.18, with z along the axis of Vzz; Ru2's d orbitals hold 7.38 electrons, and dxy + dx²−y² − (dxz + dyz)/2 − dz² is −0.14, with z along the axis of Vzz. These counts move charge from anions to cations, so they compare only between sites with like neighbours, and to about 0.03 electron. A positive imbalance makes Vzz more positive, but uneven p orbitals, which aren't counted, often outweigh it."]}, "run_times": {"this_property": ["r²SCAN single point with electric field gradients (7 atoms, 4,608 k-points): 16 s on 16 vCPUs (AMD EPYC).", "r²SCAN single point with electric field gradients (7 atoms, 2,048 k-points): 45 s on 4 vCPUs (AMD EPYC).", "r²SCAN single point (7 atoms, 900 k-points): 25 s on 4 vCPUs (AMD EPYC).", "Together these used 8.9 vCPU-minutes."]}}